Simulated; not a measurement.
{"formula": "Ti6CN3", "space_group": "P2_1/m", "property": "plasma frequency and Fermi velocity", "method": {"name": "r²SCAN", "program": "The DFT code and BoltzTraP2 26.3.1", "known_error": "In our tests on 28 metals, its plasma frequencies missed the measured ones by 13% in the median and were mostly too high, most of all in the magnets Fe and FeSn, at 1.7 and 2.6 times the measured."}, "notes": ["BoltzTraP2 interpolated the bands from 682 irreducible k-points. The sums over the Fermi surface are at 300 K, without spin–orbit coupling. The plasma frequency is Drude's, unscreened. All electrons are taken to have one mean free path λ, which isn't calculated. Correlations that make electrons heavier are left out."], "values": {"plasma_frequency_eV": 2.3, "rms_fermi_velocity_1e5_m_per_s": 2.37, "resistivity_times_mean_free_path_1e-16_ohm_m2": 23.6, "lowest_plasma_frequency_eV": 1.82, "highest_plasma_frequency_eV": 2.57, "resistivity_times_mean_free_path_along_best_axis_1e-16_ohm_m2": 20.5, "resistivity_times_mean_free_path_along_worst_axis_1e-16_ohm_m2": 33.8}, "structure": {"cell": {"a": 8.859, "b": 2.979, "c": 9.368, "beta": 115.7}, "sites": [["Ti", "2e", 0.049, 0.25, 0.4064], ["Ti", "2e", 0.246, 0.25, 0.7584], ["Ti", "2e", 0.408, 0.25, 0.5716], ["Ti", "2e", 0.4338, 0.25, 0.1081], ["Ti", "2e", 0.764, 0.25, 0.7353], ["Ti", "2e", 0.8938, 0.25, 0.0689], ["C", "2e", 0.797, 0.25, 0.4272], ["N", "2e", 0.0175, 0.25, 0.7701], ["N", "2e", 0.415, 0.25, 0.3409], ["N", "2e", 0.6555, 0.25, 0.0684]], "relaxed_in": "r²SCAN", "starting_structure": "a calculated one from the Alexandria database"}, "ground_state": {"method": "r²SCAN", "program": "dft", "energy_above_hull_meV_per_atom": 108, "magnetic_order": "none"}, "notes_on_the_results": {"notes": ["The plasma frequency is 2.57 eV along b, 2.44 at 19° from the normal to the bc plane and 1.82 at 19° from c, with a root mean square of 2.30. On their own k-mesh, these sums have 0.40 states per eV and atom at the Fermi level.", "The resistivity times λ is 20.5 × 10⁻¹⁶ Ω m² along b, 20.6 at 19° from the normal to the bc plane and 33.8 at 19° from c, with a harmonic mean of 23.6."]}, "run_times": {"this_property": ["r²SCAN single point with band energies, 5 runs (20 atoms, 210 k-points): from 16 s (bands at 95 k-points) to 40 s (bands at 682 k-points) on 16 vCPUs (AMD EPYC), summing to 2.6 min.", "BoltzTraP2, band interpolation and Boltzmann transport, 3 runs (20 atoms): from 4 s (9 bands, 258 irreducible k-points) to 6 s (9 bands, 682 irreducible k-points) on 4 vCPUs (AMD EPYC), summing to 15 s.", "Together these used 43 vCPU-minutes."]}}